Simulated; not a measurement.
{"material": "amorphous Si₅₀P₂₂B₁₇Zr₁₁ oxide", "family": "silicate glasses and oxynitrides", "design": {"base": "Si", "second": "Zr", "second_percent": 11, "third": "B", "third_percent": 17, "fourth": "P", "fourth_percent": 22, "nitrogen": 0}, "nominal_atomic_percent": {"B": 5.62, "O": 66.94, "P": 7.27, "Si": 16.53, "Zr": 3.64}, "method": "One cell of this glass, which learned potentials quenched from the melt and DFT then relaxed. One cell's values scatter about the glass's. Springs kept the hot anions from pairing. So fast a quench leaves more disorder than a real glass has, and the composition may really crystallise or unmix. VASP then calculated the cells in r²SCAN+rVV10 at one k-point, without spin. A cell counts as relaxed if no force is over 0.15 eV/Å. A learned potential proposes how the ions follow a strain or a field, and directions in which it slides are pinned. That can leave one cell's modulus a fifth too high. The moduli are Voigt's averages, an upper bound. Neighbours are counted within 1.32 times the cation's usual distance to its three nearest anions, and their means are over the cations. The mean bond length averages each kind of bond's median. The formation energy is from the elements' crystals and molecules, whose runs had their own cutoff and k-meshes, with no correction. The electrons' responses are plain r²SCAN's. The spectrum is of independent electrons on a finer mesh, with the empty bands raised by HSE06's shift. Tauc's line is fitted where α is 30,000 to 200,000 per cm, and no gap is given where it ends well below the cells' lowest transitions. The index is at 633 nm, from ε∞ in a finite field, with that spectrum's dispersion.", "check_against_measurements": {"summary": "Against measurements on dense films and bulk glasses of oxides and oxynitrides, this method's mean error, and its root-mean-square error in a change, were: density 1% low and 5% (45 cases); Young's modulus 18% low and 21% (29 cases); index 1% high and 3% (34 cases); dielectric constant κ 3% low and 37% (76 cases); Tauc gap 13% low and 23% (31 cases, and 1 with no value). Over amorphous materials of all sorts, they were 1% high and 2% for 50 bond lengths, and 1% high and 13% for 53 coordination numbers. No formation energy or thermal conductivity was compared.", "properties": {"density": {"bar": "met", "least_change_taken_as_resolved": "12%"}, "Young's modulus": {"bar": "missed, with an error in a change of 21% (23% among films), against a bar of 11% and 64% for predicting no change", "least_change_taken_as_resolved": "26%"}, "refractive index": {"bar": "missed, with an error in a change of 4.1% among films, against a bar of 3.5% and 19% for predicting no change", "least_change_taken_as_resolved": "7%"}, "dielectric constant κ": {"bar": "missed, with an error in a change of 37% (45% among films), against a bar of 15% and 90% for predicting no change", "least_change_taken_as_resolved": "57%"}, "Tauc gap": {"bar": "missed, with an error in a change of 23%, against a bar of 9% and 39% for predicting no change", "least_change_taken_as_resolved": "26%"}, "mean bond length": {"bar": "missed, with an error in a change of 2.7% among films, against a bar of 2% and 22% for predicting no change", "least_change_taken_as_resolved": "4%"}, "mean coordination number": {"bar": "missed, with an error in a change of 13% (15% among films), against a bar of 10% and 69% for predicting no change", "least_change_taken_as_resolved": "17%"}}}, "atoms_in_the_cell": {"B": 5, "O": 65, "P": 7, "Si": 16, "Zr": 4}, "density_g_per_cm3": 2.623, "youngs_modulus_gpa": 60.813, "mean_coordination": 4.094, "mean_bond_length_angstrom": 1.64, "formation_energy_ev_per_atom": -2.812, "bulk_modulus_gpa": 34.658, "shear_modulus_gpa": 25.18, "failures": [], "structure_from_the_learned_potential": {"cubic_cell_side_angstrom": 11.08, "positions_angstrom": {"B": [[7.883, 4.873, 8.0], [1.014, 4.02, 5.273], [6.785, 7.07, 10.524], [3.447, 8.335, 4.132], [10.822, 10.421, 9.535]], "O": [[9.263, 8.128, 2.876], [1.943, 3.079, 1.619], [0.645, 9.451, 9.32], [6.37, 2.511, 9.137], [6.321, 4.553, 3.16], [10.391, 1.546, 7.819], [6.608, 1.74, 2.391], [4.882, 0.967, 5.017], [9.668, 10.539, 8.792], [0.975, 5.323, 5.57], [1.004, 3.034, 6.232], [2.203, 10.179, 1.548], [1.86, 7.704, 0.697], [3.343, 3.2, 3.718], [1.152, 8.29, 6.991], [9.361, 1.64, 3.997], [9.845, 7.086, 5.125], [8.417, 6.106, 7.777], [2.826, 7.395, 4.851], [4.801, 3.915, 0.904], [8.67, 4.158, 3.969], [5.893, 10.324, 3.239], [9.584, 3.348, 6.144], [3.064, 9.63, 8.366], [0.266, 2.733, 10.624], [6.07, 10.741, 0.71], [7.501, 3.978, 10.95], [10.693, 9.091, 1.135], [4.842, 2.959, 7.137], [3.971, 9.436, 4.78], [6.328, 7.473, 6.48], [6.026, 6.126, 0.204], [0.019, 4.052, 8.417], [4.109, 1.301, 1.688], [3.537, 8.203, 2.78], [10.202, 1.437, 1.54], [10.471, 10.41, 3.298], [5.239, 9.939, 9.616], [7.903, 0.863, 7.667], [0.935, 3.639, 3.917], [4.225, 8.933, 0.483], [8.418, 5.349, 1.861], [8.812, 1.793, 10.338], [3.538, 6.051, 0.078], [8.253, 10.909, 2.235], [3.216, 0.38, 10.129], [4.572, 0.436, 7.933], [7.94, 8.734, 4.803], [6.341, 7.186, 9.163], [9.904, 4.823, 10.832], [8.171, 6.69, 10.629], [6.216, 10.204, 5.922], [1.709, 1.281, 3.157], [6.554, 4.766, 7.724], [4.626, 4.514, 9.447], [9.618, 10.753, 6.232], [7.702, 6.472, 3.908], [7.233, 2.405, 5.419], [2.188, 7.326, 9.201], [0.588, 8.281, 3.466], [6.665, 8.468, 0.058], [7.96, 8.756, 7.585], [8.538, 3.822, 8.593], [11.079, 0.254, 10.522], [1.233, 5.282, 10.435]], "P": [[10.652, 9.014, 2.584], [7.716, 5.054, 3.184], [5.56, 9.478, 11.079], [9.344, 0.336, 7.514], [3.939, 10.728, 9.024], [1.974, 2.784, 3.125], [8.773, 7.586, 4.228]], "Si": [[1.718, 8.655, 8.433], [0.09, 4.249, 10.033], [10.777, 3.011, 7.205], [10.275, 1.578, 11.011], [9.568, 0.599, 2.786], [7.817, 2.923, 9.759], [7.112, 8.892, 6.207], [8.443, 5.268, 0.211], [2.859, 8.737, 1.432], [2.147, 6.585, 10.635], [6.684, 0.168, 2.172], [5.483, 3.715, 8.372], [5.134, 10.52, 4.647], [7.247, 7.263, 7.864], [4.809, 5.133, 10.953], [8.69, 2.784, 4.92]], "Zr": [[0.935, 7.275, 5.318], [6.01, 1.393, 6.676], [4.992, 2.916, 2.526], [2.376, 0.994, 1.056]]}}, "structure_relaxed_by_dft": {"cubic_cell_side_angstrom": 11.039, "positions_angstrom": {"B": [[7.599, 4.719, 7.848], [1.128, 3.52, 5.289], [7.134, 7.154, 10.385], [3.459, 8.173, 4.226], [10.46, 10.48, 9.39]], "O": [[9.691, 8.222, 2.784], [1.636, 2.928, 1.575], [0.289, 9.845, 8.611], [6.038, 2.647, 9.431], [6.317, 4.756, 2.764], [10.028, 1.43, 7.849], [6.23, 1.766, 2.16], [4.527, 0.28, 5.108], [9.111, 10.551, 8.982], [1.063, 4.857, 5.393], [0.758, 2.681, 6.324], [2.618, 10.189, 0.739], [2.11, 7.309, 1.073], [3.646, 3.301, 3.072], [1.119, 7.666, 7.178], [9.125, 1.871, 3.951], [9.945, 6.594, 4.693], [8.217, 5.833, 7.393], [2.738, 7.129, 4.72], [4.644, 4.926, 0.483], [8.137, 4.342, 4.429], [5.853, 10.204, 3.14], [9.258, 3.239, 6.278], [2.797, 9.303, 8.298], [0.18, 2.667, 10.524], [5.848, 10.625, 0.67], [7.38, 3.86, 0.225], [0.773, 9.219, 1.95], [4.532, 2.522, 7.236], [4.61, 8.59, 4.857], [6.909, 8.28, 7.198], [6.089, 6.348, 9.753], [10.885, 3.994, 8.408], [4.062, 2.047, 0.493], [3.012, 8.872, 3.149], [10.094, 1.528, 1.564], [10.322, 10.627, 3.393], [4.58, 9.548, 9.916], [7.471, 1.039, 7.859], [1.439, 2.844, 4.116], [4.391, 8.51, 1.118], [8.802, 4.811, 2.135], [8.632, 1.831, 10.358], [3.446, 6.722, 9.971], [8.091, 11.031, 2.182], [2.918, 0.456, 9.535], [4.716, 10.83, 7.882], [8.292, 8.631, 4.708], [8.182, 7.481, 9.458], [9.807, 4.861, 10.767], [7.737, 6.484, 0.494], [6.655, 10.175, 5.669], [2.526, 1.032, 2.695], [6.367, 4.363, 7.412], [4.269, 4.565, 8.956], [8.924, 10.634, 6.477], [7.788, 6.632, 3.465], [6.935, 2.163, 5.379], [1.086, 7.747, 9.782], [0.453, 8.722, 4.444], [6.572, 8.447, 10.924], [9.233, 8.25, 7.02], [8.234, 3.905, 8.782], [10.79, 0.172, 10.505], [1.292, 5.201, 10.419]], "P": [[10.946, 9.233, 3.146], [7.693, 5.069, 3.181], [5.339, 9.234, 0.196], [8.827, 0.423, 7.758], [3.721, 10.394, 8.9], [2.315, 2.538, 2.885], [8.988, 7.497, 3.996]], "Si": [[1.313, 8.609, 8.448], [0.059, 4.238, 10.017], [10.504, 2.917, 7.25], [10.098, 1.579, 10.998], [9.353, 0.776, 2.791], [7.543, 2.959, 9.901], [7.957, 9.19, 6.263], [8.441, 5.079, 0.531], [2.63, 8.807, 1.584], [1.974, 6.688, 10.623], [6.474, 0.197, 2.079], [5.238, 3.52, 8.249], [5.354, 10.009, 4.653], [8.137, 7.388, 7.869], [4.668, 5.667, 10.096], [8.327, 2.804, 5.023]], "Zr": [[0.946, 6.861, 5.42], [5.657, 1.062, 6.515], [5.062, 3.356, 1.613], [2.41, 1.111, 0.516]]}}, "run_times": ["melt and quench on the learned potential PET-MAD-S 1.6 (with VASP's single points, to correct its pressure), 6 runs (97 to 103 atoms): 8,226 to 16,694 s each on 4 vCPUs (AMD EPYC).", "r²SCAN+rVV10 relaxation in VASP, 6 runs (97 to 103 atoms): 270 to 1,710 s each on 16 vCPUs (AMD EPYC, Intel Xeon).", "r²SCAN response to a field in VASP, 4 runs (97 to 103 atoms): 805 to 2,243 s each on 16 vCPUs (AMD EPYC, Intel Xeon).", "r²SCAN response to a field in VASP (again, by damped steps, as the Born charges had missed their sum rule), 2 runs (97 atoms): 1,153 to 2,685 s each on 16 vCPUs (AMD EPYC, Intel Xeon).", "r²SCAN+rVV10 force constants in VASP, 4 runs (97 to 103 atoms): 440 to 1,108 s each on 16 vCPUs (AMD EPYC, Intel Xeon).", "r²SCAN+rVV10 elastic constants in VASP, 6 runs (97 to 103 atoms): 906 to 2,254 s each on 16 vCPUs (AMD EPYC).", "HSE06 levels in VASP, 4 runs (97 to 103 atoms): 142 to 266 s each on 16 vCPUs (Intel Xeon).", "r²SCAN optical spectrum in VASP, 4 runs (97 to 103 atoms): 474 to 1,687 s each on 16 vCPUs (AMD EPYC, Intel Xeon)."]}